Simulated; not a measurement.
{"formula": "C12H19NNiSi", "space_group": "P-1", "property": "electric field gradients and quadrupole couplings", "method": {"name": "r²SCAN+rVV10", "program": "our DFT code", "known_error": "In our tests on 74 crystals, 83 quadrupole couplings of various elements lay typically 10% from the measured ones, and within 25% four times in five, though small ones can be far off."}, "notes": ["The gradients are for atoms at rest. Vzz is the tensor's principal value of largest size. A coupling is the size of eQVzz/h, for the isotope's tabulated quadrupole moment Q (Stone, IAEA, INDC(NDS)-0833, 2021). A site's number counts its element's sites in the structure's order.", "The gradient at Ni is less sure than the known error says. In our repeats of gradients over 0.3 × 10²¹ V/m² that passed our other checks, our DFT code's and VASP's sizes differed by over a quarter at 17 of 48 sites of Ni and 12 of 44 of Ir, against 4% of all others.", "Our tests had no ²H, and no ¹⁴N in a molecule. Where water or a CH₃, NH₃ or NH₄ group turns, a measured coupling is an average, and can be far smaller.", "The remaining notes are on the crystal's structure and ground state.", "In a crystal of molecules, the gap in r²SCAN+rVV10 was typically 35 to 45% narrower than by G₀W₀ in our tests."], "values": {"sites": {"N": {"Vzz_1e21_V_per_m2": 2.89, "asymmetry": 0.48, "Vzz_axis": "at 27° to its shortest bond (to C)", "isotope": "14N", "quadrupole_coupling_size_MHz": 1.43, "highest_NQR_line_MHz": 1.24}, "H1": {"Vzz_1e21_V_per_m2": 2.96, "asymmetry": 0.05, "isotope": "2H", "quadrupole_coupling_size_MHz": 0.205, "highest_NQR_line_MHz": 0.156}, "H2": {"Vzz_1e21_V_per_m2": 2.87, "asymmetry": 0.03, "isotope": "2H", "quadrupole_coupling_size_MHz": 0.199, "highest_NQR_line_MHz": 0.151}, "H3": {"Vzz_1e21_V_per_m2": 2.79, "asymmetry": 0.04, "isotope": "2H", "quadrupole_coupling_size_MHz": 0.192, "highest_NQR_line_MHz": 0.146}, "H4": {"Vzz_1e21_V_per_m2": 2.79, "asymmetry": 0.03, "isotope": "2H", "quadrupole_coupling_size_MHz": 0.193, "highest_NQR_line_MHz": 0.146}, "H5": {"Vzz_1e21_V_per_m2": 2.87, "asymmetry": 0.03, "isotope": "2H", "quadrupole_coupling_size_MHz": 0.198, "highest_NQR_line_MHz": 0.15}, "H6": {"Vzz_1e21_V_per_m2": 2.81, "asymmetry": 0.03, "isotope": "2H", "quadrupole_coupling_size_MHz": 0.194, "highest_NQR_line_MHz": 0.148}, "H7": {"Vzz_1e21_V_per_m2": 2.86, "asymmetry": 0.02, "isotope": "2H", "quadrupole_coupling_size_MHz": 0.198, "highest_NQR_line_MHz": 0.15}, "H8": {"Vzz_1e21_V_per_m2": 2.9, "asymmetry": 0.03, "isotope": "2H", "quadrupole_coupling_size_MHz": 0.2, "highest_NQR_line_MHz": 0.152}, "H9": {"Vzz_1e21_V_per_m2": 2.96, "asymmetry": 0.05, "isotope": "2H", "quadrupole_coupling_size_MHz": 0.204, "highest_NQR_line_MHz": 0.156}, "H10": {"Vzz_1e21_V_per_m2": 2.96, "asymmetry": 0.04, "isotope": "2H", "quadrupole_coupling_size_MHz": 0.204, "highest_NQR_line_MHz": 0.155}, "H11": {"Vzz_1e21_V_per_m2": 2.81, "asymmetry": 0.03, "isotope": "2H", "quadrupole_coupling_size_MHz": 0.194, "highest_NQR_line_MHz": 0.147}, "H12": {"Vzz_1e21_V_per_m2": 2.89, "asymmetry": 0.03, "isotope": "2H", "quadrupole_coupling_size_MHz": 0.2, "highest_NQR_line_MHz": 0.151}, "H13": {"Vzz_1e21_V_per_m2": 2.86, "asymmetry": 0.03, "isotope": "2H", "quadrupole_coupling_size_MHz": 0.197, "highest_NQR_line_MHz": 0.15}, "H14": {"Vzz_1e21_V_per_m2": 2.76, "asymmetry": 0.03, "isotope": "2H", "quadrupole_coupling_size_MHz": 0.191, "highest_NQR_line_MHz": 0.145}, "H15": {"Vzz_1e21_V_per_m2": 2.74, "asymmetry": 0.03, "isotope": "2H", "quadrupole_coupling_size_MHz": 0.19, "highest_NQR_line_MHz": 0.144}, "H16": {"Vzz_1e21_V_per_m2": 2.84, "asymmetry": 0.04, "isotope": "2H", "quadrupole_coupling_size_MHz": 0.196, "highest_NQR_line_MHz": 0.149}, "H17": {"Vzz_1e21_V_per_m2": 2.78, "asymmetry": 0.03, "isotope": "2H", "quadrupole_coupling_size_MHz": 0.192, "highest_NQR_line_MHz": 0.145}, "H18": {"Vzz_1e21_V_per_m2": 2.8, "asymmetry": 0.04, "isotope": "2H", "quadrupole_coupling_size_MHz": 0.194, "highest_NQR_line_MHz": 0.147}, "H19": {"Vzz_1e21_V_per_m2": 2.93, "asymmetry": 0.06, "isotope": "2H", "quadrupole_coupling_size_MHz": 0.202, "highest_NQR_line_MHz": 0.155}, "Ni": {"Vzz_1e21_V_per_m2": -9.57, "asymmetry": 0.25, "isotope": "61Ni", "quadrupole_coupling_size_MHz": 37.5, "highest_NQR_line_MHz": 18.9}, "Si": {"Vzz_1e21_V_per_m2": 1.44, "asymmetry": 0.07}, "C1": {"Vzz_1e21_V_per_m2": 2.35, "asymmetry": 0.25}, "C2": {"Vzz_1e21_V_per_m2": -5.43, "asymmetry": 0.02}, "C3": {"Vzz_1e21_V_per_m2": 2.61, "asymmetry": 0.74}, "C4": {"Vzz_1e21_V_per_m2": -1.15, "asymmetry": 0.22}, "C5": {"Vzz_1e21_V_per_m2": 0.78, "asymmetry": 0.24}, "C6": {"Vzz_1e21_V_per_m2": 2.36, "asymmetry": 0.15}, "C7": {"Vzz_1e21_V_per_m2": 2.42, "asymmetry": 0.23}, "C8": {"Vzz_1e21_V_per_m2": -1.05, "asymmetry": 0.35}, "C9": {"Vzz_1e21_V_per_m2": 3.87, "asymmetry": 0.04}, "C10": {"Vzz_1e21_V_per_m2": 2.21, "asymmetry": 0.23}, "C11": {"Vzz_1e21_V_per_m2": 0.83, "asymmetry": 0.13}, "C12": {"Vzz_1e21_V_per_m2": 0.96, "asymmetry": 0.51}}}, "structure": {"cell": {"a": 6.622, "b": 8.465, "c": 11.24, "alpha": 99.29, "beta": 91.02, "gamma": 93.64}, "sites": [["N", "2i", 0.2469, 0.2256, 0.2478], ["H", "2i", 0.0031, 0.0752, 0.8853], ["H", "2i", 0.0444, 0.5251, 0.405], ["H", "2i", 0.0521, 0.1762, 0.4439], ["H", "2i", 0.0724, 0.9904, 0.3471], ["H", "2i", 0.124, 0.7208, 0.3803], ["H", "2i", 0.2127, 0.0332, 0.4857], ["H", "2i", 0.2379, 0.2218, 0.7093], ["H", "2i", 0.2704, 0.5575, 0.3284], ["H", "2i", 0.2921, 0.9997, 0.9698], ["H", "2i", 0.3307, 0.5015, 0.0137], ["H", "2i", 0.3458, 0.386, 0.4702], ["H", "2i", 0.3779, 0.4085, 0.7246], ["H", "2i", 0.3531, 0.3081, 0.8499], ["H", "2i", 0.3996, 0.9357, 0.2346], ["H", "2i", 0.3972, 0.9138, 0.7465], ["H", "2i", 0.4626, 0.018, 0.6265], ["H", "2i", 0.432, 0.6494, 0.6138], ["H", "2i", 0.4857, 0.7538, 0.4924], ["H", "2i", 0.5027, 0.7389, 0.906], ["Ni", "2i", 0.0708, 0.6881, 0.9066], ["Si", "2i", 0.0314, 0.4362, 0.8075], ["C", "2i", 0.1066, 0.8436, 0.0759], ["C", "2i", 0.113, 0.261, 0.1881], ["C", "2i", 0.1187, 0.6819, 0.0935], ["C", "2i", 0.116, 0.5937, 0.3407], ["C", "2i", 0.1555, 0.0851, 0.41], ["C", "2i", 0.2638, 0.8842, -0.0022], ["C", "2i", 0.2812, 0.6216, 0.0196], ["C", "2i", 0.2732, 0.3351, 0.7705], ["C", "2i", 0.3317, 0.1594, 0.3471], ["C", "2i", 0.3748, 0.7478, 0.9644], ["C", "2i", 0.4466, 0.2948, 0.4331], ["C", "2i", 0.4767, 0.0327, 0.2981]], "relaxed_in": "r²SCAN+rVV10", "starting_structure": "a measured one from the Crystallography Open Database"}, "ground_state": {"method": "r²SCAN+rVV10", "program": "our DFT code", "energy_above_hull_meV_per_atom": 194, "magnetic_order": "none"}, "notes_on_the_results": {"notes": ["By Löwdin's projections, N's p orbital along the axis of Vzz holds 1.21 electrons, and the two across it 1.37 each on average. These counts move charge from anions to cations, so they compare only between sites with like neighbours, and to about 0.03 electron. In our tests an imbalance of under 0.2 electron followed the gradient poorly."]}, "run_times": {"this_property": ["Our DFT code, r²SCAN+rVV10 single point with electric field gradients (68 atoms, 72 k-points): 38 s on 16 vCPUs (AMD EPYC).", "Our DFT code, r²SCAN+rVV10 single point (68 atoms, 72 k-points): 56 s on 16 vCPUs (AMD EPYC).", "Together these used 25 vCPU-minutes."]}}